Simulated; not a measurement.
{"fragment": "Mo(N(CH3)2)4", "formula": "MoC8H24N4", "covered_by": "B*, 27 in the cell, or 16.2 a nm²", "face": "Mo(321)", "about": "Part of a network of reactions for the thermal atomic layer deposition of Mo on itself. The slab was cut from the crystal at rev-vdW-DF2's lattice (a = 3.149 Å), and is 8.2 Å thick, with its lowest 45% of atoms held. It has narrow (110) terraces, between close-packed steps. In rev-vdW-DF2's tests of this slab with Cl, CO and an adatom, a finer k-mesh than the energies' moved an energy of adsorption by up to 0.02 eV (0.9%), a wider cell (where the site was the same) by 0.010 eV (0.5%), and more held layers by 0.007 eV (0.4%), where the percentages are of those energies' mean size.", "method": "Plane-wave PAW DFT in our DFT code. rev-vdW-DF2 made the structures and vibrations, from starts that learned potentials proposed, and r²SCAN+rVV10, optB88-vdW and RPBE are single points on those structures. optB88-vdW is close kin to rev-vdW-DF2, so their agreement shows little. RPBE has no dispersion, so it binds large fragments too weakly, to the slab and to each other. A star marks what is adsorbed. Energies are electronic, with no zero-point energy unless they say so. PET-MAD ran with D3 dispersion. The slab is Mo99, with its lowest 45 atoms held, in a cell of 1.67 nm² by 30 Å, with a dipole correction. Its k-mesh is 2×2 shifted for structures and 2×2 shifted for energies, which are extrapolated from a Gaussian smearing of 0.2 eV. Each energy had a search for lower electronic states. rev-vdW-DF2's also tested for a magnet, and the other methods have spin only where it found one. In a bond or a structure the slab's atoms are marked (s) and the layer's (l), and z is from the slab's highest atom under the layer alone. Atoms count as bonded within 1.22 times the sum of their covalent radii plus 0.1 Å, and hollows of different stacking aren't told apart. Wavenumbers are with the slab held still, so by the reduced mass the stretch of a bond to one of its atoms is too low, by up to about half where that atom is much the lighter. The layer is held still too, so the stretch of a heavy atom's bond to one of its light atoms can be several times too low. The layer serves as the surface. Its atoms stay near their places in the lowest arrangement found in which all touch the slab, and none of the slab's moves by over about 1.8 Å. Each energy is taken against that layer alone. Whatever the equation names is added to the whole layer. Whether such a layer would form, or last at a process's temperature, isn't tested here.", "the_layer_alone_in_rev-vdW-DF2": {"copies_by_their_bonds": {"B to 3 Mo": 16, "B to 4 Mo": 10, "B to 1 Mo": 1}, "contacts_of_bonding_length_between_copies": {"B–B": 43}}, "known_errors": ["Against 9 binding energies of H, O and small molecules on Ru, Rh and Ir, derived from measurements, the mean absolute error was 0.33 eV (29% of the mean size) in rev-vdW-DF2, 0.49 (43%) in r²SCAN+rVV10, 0.33 (29%) in optB88-vdW and 0.29 (25%) in RPBE. In rev-vdW-DF2, all of them were too strong. RPBE's error is mostly that of NH₃ and two alkanes, which it binds too weakly or not at all. In rev-vdW-DF2, 7 differences between them of over 0.2 eV (0.61 on average) were 25% off, and 100% had the right sign. So rev-vdW-DF2 missed our pass mark (0.2 eV and 25%, with differences under 50% off and 85% right in sign). Trends between faces are barely tested. No measured case had a halogen, a precursor or a large ligand, or was on Mo or a compound.", "In all 26 whole reactions that were checked against tabulated enthalpies (of metal halides, carbonyls and RuO₄), all four methods put the way from the gaseous precursor to the film too far uphill, by a mean 1.6 to 1.9 eV a molecule (47% to 57% of the mean size). Their spread doesn't show this error, and how it's shared among the steps is unknown.", "That check is of clean faces. Among spectators only two values were checked, water's binding among O on Ru and CO's barrier to burning among O on Rh (with 0.44 of a layer, against the measured 0.5), and the mean absolute error was 0.18 eV (20% of the mean size) in rev-vdW-DF2, 0.33 (37%) in r²SCAN+rVV10, 0.18 (21%) in optB88-vdW and 0.27 (30%) in RPBE. These are too few for a pass.", "A lower arrangement may exist. A fragment that is no step's reactant has seldom had such a start.", "Of 161 random states and tops on covered faces, a search twice as long from another seed found one lower by over 0.1 eV for 29 (18%), by 1.12 eV at most, and only a higher one for 25. It found one for 1 of the 2 that had none.", "In 14 random cases with no spin in the narrower cells, VASP's r²SCAN+rVV10 gave the saddles' heights over their two ends within 0.008 eV of this program's on average (1.0% of their mean size), and 0.04 eV at worst."], "search": "The learned potential PET-MAD relaxed 112 starts, and then 96 changes to the lowest. The starts brought the free molecule down onto the layer, so a lower form may lie behind a barrier. Another learned potential relaxed the lowest again, with more starts. DFT relaxed 4 of the proposed structures.", "reaction": "Mo(N(CH3)2)4(g) → Mo(N(CH3)2)4*", "its_energy_eV": {"covered": {"rev-vdW-DF2": -1.57, "optB88-vdW": -1.7, "RPBE": 0.09, "range": "1.79 eV, 160% of their mean size (0.13 eV without RPBE)", "signs": "differ, but only by RPBE's"}, "clean": {"rev-vdW-DF2": -4.31, "r²SCAN+rVV10": -4.8, "optB88-vdW": -4.26, "RPBE": -0.95}}, "rise_from_the_clean_face_eV": {"rev-vdW-DF2": 2.75, "optB88-vdW": 2.56, "RPBE": 1.04, "range": "1.71 eV, 81% of their mean size (0.19 eV without RPBE)", "signs": "agree"}, "in_rev-vdW-DF2": {"bonded": "no bond to the slab", "bonded_on_the_clean_face": "Mo to 4 Mo; N to 1 Mo (×3); C to 1 Mo (×2)", "bonds_to_the_slab_Å": "none, and the nearest contact is 2.28 Å", "own_bonds_Å": {"Mo1–N6": 1.93, "C2–N6": 1.46, "N6–C7": 1.46, "C11–H12": 1.15, "Mo1–N15": 1.94, "C11–N15": 1.44, "N15–C16": 1.46, "Mo1–N24": 1.93, "C20–N24": 1.45, "N24–C25": 1.47, "Mo1–N33": 1.95, "C29–N33": 1.46, "N33–C34": 1.46}, "bader_charge_e": 0.46, "bader_charges_e": {"Mo1": 1.92, "C2": 0.32, "N6": -1.06, "C7": 0.32, "C11": 0.32, "N15": -1.07, "C16": 0.31, "C20": 0.3, "N24": -1.07, "C25": 0.31, "C29": 0.33, "N33": -1.07, "C34": 0.33}, "work_function_eV": {"the_layer_alone": 5.05, "with_it": 3.35}, "moment_of_the_cell_μB": 0.51, "wavenumbers_cm-1": "28 39 48 51 54 61 71 80 86 93 102 106 117 149 159 167 170 185 208 212 213 219 222 234 244 257 270 278 294 303 327 337 349 359 364 547 562 567 581 915 921 928 938 1016 1023 1025 1027 1045 1048 1058 1063 1087 1093 1108 1114 1118 1130 1133 1144 1215 1227 1227 1230 1326 1335 1368 1381 1384 1388 1393 1395 1403 1404 1408 1416 1420 1427 1430 1432 1435 1438 1439 1441 1445 1448 1452 1456 2379 2613 2872 2876 2886 2889 2891 2894 2906 2909 2916 2917 2935 2939 2940 2945 3000 3007 3008 3009 3010 3010 3023 3044", "structure_Å": "Mo1 0.00 0.00 4.64; C2 -1.14 2.76 4.44; H3 -0.07 2.98 4.54; H4 -1.50 3.23 3.50; H5 -1.68 3.23 5.28; N6 -1.38 1.32 4.41; C7 -2.81 1.01 4.42; H8 -3.32 1.50 5.27; H9 -3.29 1.37 3.49; H10 -2.98 -0.08 4.50; C11 1.85 1.62 2.91; H12 2.11 1.12 1.90; H13 2.68 2.31 3.14; H14 0.93 2.19 2.73; N15 1.69 0.61 3.92; C16 2.93 -0.15 4.14; H17 3.74 0.53 4.44; H18 3.24 -0.67 3.21; H19 2.78 -0.90 4.93; C20 -1.51 -1.89 2.83; H21 -2.18 -1.02 2.74; H22 -1.02 -2.09 1.84; H23 -2.14 -2.78 3.05; N24 -0.52 -1.69 3.86; C25 0.31 -2.88 4.07; H26 0.86 -3.14 3.15; H27 1.03 -2.72 4.88; H28 -0.33 -3.74 4.34; C29 1.17 0.50 7.36; H30 1.84 -0.12 7.99; H31 1.79 1.15 6.74; H32 0.56 1.13 8.04; N33 0.33 -0.36 6.52; C34 -0.50 -1.26 7.32; H35 -1.18 -0.69 7.99; H36 0.13 -1.91 7.95; H37 -1.11 -1.90 6.66"}, "notes": ["Mo(N(CH3)2)4* is bound differently on the clean face (Mo to 4 Mo; N to 1 Mo (×3); C to 1 Mo (×2)), so the two faces' values are of unlike states."], "doubts": ["Some of these results are doubtful; see the notes after them."], "notes_on_the_results": {"doubts": ["Mo(N(CH3)2)4* has no energy in r²SCAN+rVV10, whose run failed.", "Mo(N(CH3)2)4* has no bond to the surface, but a Bader charge of +0.46 e in rev-vdW-DF2. The energy of such a transfer of charge depends on the cell's area, and these functionals tend to overstate it.", "In rev-vdW-DF2 1 of 4 starts of Mo(N(CH3)2)4* on the clean face didn't stay as they were. The lowest of those became Mo(N(CH3)2)2* + 2 N(CH3)2*, 1.67 eV below the given state, which may be short-lived."]}, "run_times": ["a search for a fragment's layers with the learned potential PET-MAD (139 atoms): 2,822 s on 16 vCPUs (AMD EPYC).", "anneals by molecular dynamics, and relaxations with a learned potential, and not DFT (126 atoms): 32 s on one shared H100.", "relaxations with a learned potential, and not DFT, 2 runs (126 to 163 atoms): 2 to 39 s each on one shared H100.", "rev-vdW-DF2 relaxation of a slab in our DFT code, 8 runs (126 to 163 atoms): 224 to 6,660 s each on 16 vCPUs (AMD EPYC, Intel Xeon).", "rev-vdW-DF2 single point on a slab in our DFT code, with a search for lower electronic states, 4 runs (126 to 163 atoms): 75 to 2,832 s each on 16 vCPUs (AMD EPYC, Intel Xeon).", "a search for a fragment's poses with the learned potential PET-MAD (163 atoms): 1,511 s on 16 vCPUs (AMD EPYC).", "r²SCAN+rVV10 single point on a slab in our DFT code, with a search for lower electronic states (126 atoms): 427 s on 16 vCPUs (AMD EPYC).", "optB88-vdW single point on a slab in our DFT code, with a search for lower electronic states, 2 runs (126 to 163 atoms): 279 to 1,094 s each on 16 vCPUs (AMD EPYC, Intel Xeon).", "RPBE single point on a slab in our DFT code, with a search for lower electronic states, 2 runs (126 to 163 atoms): 105 to 2,679 s each on 16 vCPUs (Intel Xeon).", "rev-vdW-DF2 force constants of an adsorbate by finite differences in our DFT code, 7 runs (163 atoms): 2,311 to 5,695 s each on 16 vCPUs (AMD EPYC, Intel Xeon).", "a single point in our DFT code, with no result as it passed its time limit: 10,804 s on 16 vCPUs (Intel Xeon).", "a single point in our DFT code, with no result as it passed its time limit: 10,804 s on 32 vCPUs (Intel Xeon)."]}